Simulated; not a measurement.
{"formula": "GdMnTeO6", "space_group": "C2/c", "property": "electric field gradients and quadrupole couplings", "method": {"name": "r²SCAN+U (U = 1.7 eV on Mn)", "program": "dft", "known_error": "In our tests on 74 crystals, none a known magnet or with a U, 83 quadrupole couplings lay typically 10% from the measured ones, but small ones can be far off, and in four salts with nearly degenerate d orbitals Fe's Mössbauer splittings were mostly 1.6 to 3 times too large."}, "notes": ["The gradients are for atoms at rest. Vzz is the tensor's principal value of largest size. A coupling is the size of eQVzz/h, for the isotope's tabulated quadrupole moment Q (Stone, IAEA, INDC(NDS)-0833, 2021). A site's number counts its element's sites in the structure's order.", "Spin–orbit coupling is left out, which can move the gradients at and beside Gd and Te. In our tests it moved some heavy elements' by next to nothing, and Bi's in Bi₂Se₃ by over half.", "The gradient at Gd is less sure than the known error says: in our tests on three metals, Gd's was 0.4 to 1.6 times the measured one.", "The gradients are those of the magnetic state, whose order, uneven filling of the orbitals or slight distortion can give a site a gradient or an asymmetry that the structure's symmetry forbids. Where it makes a site's atoms differ, the largest is given. An NQR line leaves out the hyperfine field of that order, which would split it.", "The remaining notes are on the crystal's structure and ground state.", "In our tests on oxides, the gap in r²SCAN with a U missed measured ones by 0.5 eV on average, and was about as often too wide as too narrow.", "r²SCAN+U can choose the wrong magnetic order, or give one to a crystal that really has none.", "With a U, an order of the d orbitals can distort a crystal far more than it really does."], "caution": "Some of these results are doubtful; see the notes after them.", "structure": {"cell": {"a": 5.3, "b": 8.764, "c": 9.883, "beta": 91.49}, "sites": [["Gd", "4a", 0, 0, 0], ["Mn", "4e", 0, 0.3291, 0.25], ["Te", "4e", 0, 0.6659, 0.25], ["O", "8f", 0.1331, 0.4972, 0.3578], ["O", "8f", 0.1583, 0.1904, 0.8665], ["O", "8f", 0.1903, 0.1745, 0.3525]], "relaxed_in": "r²SCAN+U (U = 1.7 eV on Mn)", "starting_structure": "a calculated one from the Open Quantum Materials Database"}, "values": {"sites": {"Gd": {"Vzz_1e21_V_per_m2": -12.0, "asymmetry": 0.27, "isotope": "155Gd", "quadrupole_coupling_size_MHz": 369, "highest_NQR_line_MHz": 187}, "Mn": {"Vzz_1e21_V_per_m2": -5.29, "asymmetry": 0.4, "Vzz_axis": "at 90° to its shortest bond (to O)", "isotope": "55Mn", "quadrupole_coupling_size_MHz": 42.2, "highest_NQR_line_MHz": 12.3}, "Te": {"Vzz_1e21_V_per_m2": 6.44, "asymmetry": 0.03}, "O1": {"Vzz_1e21_V_per_m2": 8.78, "asymmetry": 0.95, "isotope": "17O", "quadrupole_coupling_size_MHz": 5.43, "highest_NQR_line_MHz": 1.45}, "O2": {"Vzz_1e21_V_per_m2": 10.8, "asymmetry": 0.31, "isotope": "17O", "quadrupole_coupling_size_MHz": 6.71, "highest_NQR_line_MHz": 1.98}, "O3": {"Vzz_1e21_V_per_m2": 9.35, "asymmetry": 0.93, "isotope": "17O", "quadrupole_coupling_size_MHz": 5.79, "highest_NQR_line_MHz": 1.55}}}, "ground_state": {"method": "r²SCAN+U", "program": "dft", "energy_above_hull_meV_per_atom": 0, "magnetic_order": "ferromagnetic", "kind_of_order_is_decided_in_this_method": false}, "notes_on_the_results": {"notes": ["By Löwdin's projections, Mn's d orbitals hold 5.01 electrons, and dxy + dx²−y² − (dxz + dyz)/2 − dz² is −0.43, with z along the axis of Vzz. These counts move charge from anions to cations, so they compare only between sites with like neighbours, and to about 0.03 electron. A positive imbalance makes Vzz more positive, but uneven p orbitals, which aren't counted, often outweigh it.", "Where the asymmetry is near 1, Vzz's sign and axis say little.", "The remaining notes are on the crystal's structure and ground state.", "The crystal's relaxation began in space group P-31c with 18 atoms in the primitive cell, and didn't keep that symmetry.", "The magnetic order is undecided, since the lowest states are too close to rank with confidence.", "The gap depends on the order: in r²SCAN+U and on the same k-points, another state, with opposed spins and no net moment, has a gap that is 0.16 eV wider.", "The electrons with a U may settle in several states, and this is the lowest that a search found in this cell."]}, "run_times": {"this_property": ["r²SCAN+U single point with electric field gradients (18 atoms, 180 k-points, spin-polarised): 41 s on 16 vCPUs (Intel Xeon).", "r²SCAN+U single point (18 atoms, 180 k-points, spin-polarised): 26 s on 16 vCPUs (AMD EPYC).", "Together these used 18 vCPU-minutes."]}}